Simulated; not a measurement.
{"formula": "Rb2Mg2SeS2", "space_group": "C2/m", "property": "relaxed structure and formation energy", "method": {"name": "r²SCAN+rVV10", "program": "dft"}, "notes": ["A learned potential took the relaxation's first steps, and DFT finished it. No distortion of lower symmetry was looked for, except any that an order of spins or orbitals brings, so the crystal may be unstable against one.", "The hull is built from a list of measured and predicted phases of these elements, in the same method. Most of those were relaxed by a learned potential and then loosely by DFT, which in a few left the potential's cell as it was.", "The formation energy is relative to bcc Rb, hcp Mg, trigonal Se and orthorhombic S₈.", "Our list of phases has no other structure of this formula, so none was compared.", "The gap in r²SCAN+rVV10 is typically 20 to 30% too narrow, by our tests."], "structure": {"cell": {"a": 14.156, "b": 4.115, "c": 8.416, "beta": 125.59}, "sites": [["Rb", "4i", 0.438, 0, 0.6415], ["Mg", "4i", 0.1969, 0, 0.0729], ["Se", "2a", 0, 0, 0], ["S", "4i", 0.1863, 0, 0.765]], "relaxed_in": "r²SCAN+rVV10", "before_relaxation": {"source": "a calculated one from the Alexandria database", "space_group": "C2/m", "cell": {"a": 14.389, "b": 4.181, "c": 8.511, "beta": 125.28}, "sites": [["Rb", "4i", 0.4362, 0, 0.6444], ["Mg", "4i", 0.1961, 0, 0.0705], ["Se", "2a", 0, 0, 0], ["S", "4i", 0.1901, 0, 0.7685]]}}, "values": {"formation_energy_eV_per_atom": -1.51, "energy_above_hull_meV_per_atom": 44, "cohesive_energy_eV_per_atom": 3.53, "band_gap_eV": 2.14, "gap_is_direct": false, "least_direct_gap_eV": 2.18, "density_g_per_cm3": 3.02, "volume_Å3_per_atom": 28.48, "magnetic_order": "none", "dimensions_of_bonding": 3, "is_polar": false, "nearest_neighbours_Å": {"Mg–Se": 2.48, "Mg–S": 2.49, "Rb–Se": 3.32}, "neighbours": {"Rb": "2 Se at 3.32 Å and 4 S (2 at 3.47 and 2 at 3.66 Å) [distorted RbSe₂S₄ trigonal prism; 1 more S at 4.25 Å]", "Mg": "1 Se at 2.48 Å and 3 S (2 at 2.49 and 1 at 2.51 Å) [MgSeS₃ tetrahedron, angles 101 to 115°]", "Se": "2 Mg at 2.48 Å (180° apart) and 4 Rb at 3.32 Å", "S": "3 Mg (2 at 2.49 and 1 at 2.51 Å) and 4 Rb (2 at 3.47 and 2 at 3.66 Å)"}, "shortest_distances_of_other_pairs_Å": {"Mg–Mg": 3.19, "Rb–Rb": 3.69, "Rb–Mg": 3.92}, "lowest_mixture_of_other_formulas": [{"formula": "Rb2Mg3S4", "space_group": "Ibam", "share_of_atoms": 0.643, "formation_energy_eV_per_atom": -1.604, "structure_is_by_analogy": true}, {"formula": "Rb2MgSe2", "space_group": "Ibam", "share_of_atoms": 0.357, "formation_energy_eV_per_atom": -1.463, "structure_is_from": "Alexandria"}], "energy_above_that_mixture_meV_per_atom": 44}, "notes_on_the_results": {"notes": ["Through its 1 Se and 3 S, Mg shares edges with 2 Mg, and corners with 3 Mg (Mg–S/Se–Mg 111 to 180°). That count leaves out Rb.", "No moments survive from a start with parallel spins.", "The band gap is indirect, from the zone-boundary point k = (1, 0, −0.5) to Γ. The least direct gap lies at Γ. Here k is in the reciprocal axes of the conventional cell."], "on_the_method": {"known_error": "On compounds with a large volume per atom in our tests, it missed measured formation enthalpies by 0.06 eV per atom and volumes by 1.7% on average. Its competing phases and elements may have used any of our builds. Put on one zero, their energies agreed within 0.13 meV per atom in nine of ten, but about one magnetic run in fifty ended in another state."}}, "run_times": {"relaxation_and_ground_state": ["The learned potential PET-MAD, first guess at the structure, which DFT may not use (7 atoms): 10 s on 4 vCPUs (Intel Xeon).", "r²SCAN+rVV10 single point, 2 runs (7 atoms): 10 s (48 k-points, spin-polarised) and 17 s (225 k-points) on 4 vCPUs (Intel Xeon).", "r²SCAN+rVV10 relaxation (7 atoms, 48 k-points, 5 steps): 11 s on 4 vCPUs (Intel Xeon).", "r²SCAN+rVV10 single point with band energies, 2 runs (7 atoms, 48 k-points): 8 s (bands at 21 k-points) and 15 s (bands at 93 k-points) on 4 vCPUs (Intel Xeon).", "Together these used 4.7 vCPU-minutes."]}}